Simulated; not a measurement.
{"material": "amorphous SiO₂/largely crystalline HfO₂ with an oxide layer of Pm, at 10.9×10¹⁴ cations/cm²", "family": "thinner and thicker dipole layers between amorphous silica and largely crystalline hafnia", "design": {"dopant": "Pm", "codopant": null, "share": 50, "cations": 12}, "added_cations_1e14_per_cm2": {"Pm": 10.88}, "method": "Learned potentials made this structure. NEP89 quenched the two films, and PET-MAD relaxed them, and then, with every mass set to 25 u, melted the middle of the stack at 5000 K, held it at 3200 K for 4.5 ps, cooled it to 1400 K in 9 ps and then to 100 K, and relaxed it. r²SCAN in our DFT code at 500 eV (PAW, Γ point, dipole correction) then relaxed it for up to 12 steps, towards 0.12 eV/Å. Atoms tagged 0 stayed where the potentials put them, and those tagged 2 moved as one body. The undoped stacks' and crystalline oxides' values were calculated beforehand in our DFT code, with the same PAW files. A threshold shift is the vacuum step of a blank, which is the same stack with a layer of HfO₂, less this stack's. The learned potential is poor for open 4f shells, so it melted La in place of Pm, and only the DFT relaxation tells the two apart. There Pm is trivalent, with its 4f electrons held in the core, so their levels are left out of the gap. The blank's layer has as many cations as this one. What HSE06 adds to the blank is taken from a blank with eight. No cell was tested for whether bonds still join the silica to the hafnia.", "check_against_measurements": "At this dose the method failed its check. With La, Al and Y, mean shifts from the blank were 0.37 V off, where predicting no shift gives 0.29, though the three came out in the measured order. From the stack with no layer, which wasn't the check's zero, they were 0.20 V off. The measured values were interpolated or scaled from other doses, and the other elements and quantities are unchecked at this one. No measured shift was compared for Pm.", "limits": "There is no silicon channel, gate metal or fixed charge, and the layer was put at the interface by hand. The potentials have no explicit long-range electrostatics. PET-MAD's energies favour large dipoles more than r²SCAN's do, so it probably exaggerates differences between layers. The slab's free faces can set its gap. The melt's height is fixed by an assumed volume for each oxide, which the added thickness mostly repeats.", "note": "This is one small glass. Its step scatters from glass to glass by 0.6 to 1.2 V, depending on the layer, so only the mean of many is a prediction. A state's shares are as our DFT code divides it among the atoms, and another division would give other shares.", "caution": "Some of these results are doubtful; see the notes after them.", "zero_of_the_shifts": "The blank only adds HfO₂ to HfO₂, which should shift nothing, yet its vacuum step lies 0.41 ± 0.05 V from that of the stack with no layer, for an unknown cause. So the zero of these shifts is unsure by about that much, and those from the blank were mostly more negative than the measured ones.", "threshold_shift_of_all_cells_V": {"mean": -0.833, "standard_error": 0.078, "cells": 128, "mean_from_the_stack_with_no_layer": -0.423}, "r2SCAN": {"vacuum_step_hafnia_less_silica_eV": -1.372, "slab_gap_eV": 3.935, "highest_filled_state_shares": {"O": 0.95, "Si": 0.03, "Hf": 0.0, "Pm": 0.02}, "lowest_empty_state_shares": {"O": 0.39, "Si": 0.0, "Hf": 0.6, "Pm": 0.0}, "threshold_shift_V": -0.421, "largest_force_left_eV_per_angstrom": 0.301, "dopants": {"Pm": {"effective_coordination_number": 5.48, "oxygen_bond_angstrom": 2.362, "share_of_its_oxygens_on_Si": 0.54, "share_of_its_oxygens_on_Hf": 0.46}}, "Si_O_Si_bridges": 38, "oxygens_on_one_Si": 20, "O_O_bonds": 0}, "structure_from_the_learned_potentials": {"cell_angstrom": [10.5, 10.5, 31.0], "elements": "O O O O O O Si Si Si O O O Si O Si Si Si Si O O O O O Si O O O Si O O Si O O O Si O O O Si O O Si O O O O O Si Si O Si O O O O O Si O O Si O Si O Si Si Si O O Si O O O O Hf Hf O Hf Hf O O Hf O O O Hf O O O O O O O Hf O Hf O O O O O Hf Hf O O O Hf Hf Hf O Hf O Hf O O O Hf O Hf O O O O O Hf O O O O O Hf O O Hf O Hf O O O Hf O O Hf Hf O O O Pm Pm Pm Pm O O O O O O Pm Pm Pm Pm Pm O O Pm O O O O Pm O Pm O O O", "tags": "110011000000110100011000011101011011011011000001000010111000010101010111122221121222212121222121212221222112111121121212212111122212111111112212111111111111111111111111111111", "positions_angstrom": [[5.832, 3.454, 18.538], [4.024, 7.974, 10.512], [2.245, 6.961, 6.047], [9.739, 0.756, 5.261], [2.193, 1.06, 11.34], [5.658, 10.231, 10.73], [4.377, 3.445, 6.829], [8.325, 4.834, 6.609], [2.793, 5.748, 6.976], [3.972, 4.904, 6.196], [1.731, 2.239, 8.899], [9.006, 8.667, 5.588], [4.466, 2.748, 12.093], [3.591, 0.428, 9.226], [6.05, 4.673, 8.837], [7.084, 2.451, 18.31], [5.438, 9.182, 6.665], [8.047, 7.608, 6.386], [8.058, 1.578, 7.032], [4.562, 1.41, 12.953], [0.914, 9.387, 12.635], [2.16, 9.079, 7.798], [0.265, 2.458, 6.837], [9.608, 6.411, 8.62], [4.755, 3.789, 8.389], [6.965, 3.993, 9.957], [1.818, 4.434, 15.68], [2.358, 0.328, 16.084], [3.973, 8.956, 5.99], [7.324, 6.435, 14.949], [6.451, 1.424, 6.909], [9.833, 6.189, 12.854], [8.899, 8.369, 16.543], [10.213, 9.863, 7.468], [9.852, 5.191, 11.638], [0.851, 4.449, 11.672], [1.187, 9.284, 5.39], [5.486, 6.06, 9.514], [2.34, 4.966, 12.14], [9.506, 5.06, 7.722], [9.53, 5.955, 10.184], [2.006, 5.94, 15.099], [5.422, 9.258, 8.308], [1.712, 4.614, 7.448], [3.032, 2.526, 6.715], [6.487, 8.022, 6.259], [5.645, 2.652, 6.197], [3.909, 6.569, 9.801], [9.346, 2.083, 6.171], [3.34, 6.514, 8.288], [2.411, 8.58, 6.262], [6.914, 4.845, 7.456], [3.269, 3.73, 12.719], [8.411, 7.38, 7.994], [0.402, 9.42, 9.953], [8.695, 4.028, 11.846], [2.815, 1.634, 9.977], [0.404, 7.352, 8.391], [8.251, 6.157, 5.672], [1.647, 2.975, 7.47], [6.047, 0.08, 6.106], [10.246, 9.659, 11.475], [5.942, 1.275, 8.442], [7.123, 4.359, 11.531], [10.173, 9.781, 5.847], [5.174, 0.083, 9.249], [8.738, 3.546, 5.688], [5.918, 3.531, 12.308], [0.667, 8.96, 8.412], [3.117, 5.569, 10.845], [8.916, 8.742, 11.756], [4.024, 2.617, 10.538], [2.051, 6.983, 21.859], [2.092, 4.493, 24.207], [9.089, 4.487, 24.213], [0.34, 0.352, 23.915], [0.346, 7.077, 25.308], [7.463, 8.252, 21.578], [5.574, 9.121, 21.927], [7.343, 5.602, 23.928], [9.186, 0.271, 20.218], [7.343, 0.353, 23.922], [5.595, 5.933, 25.739], [0.325, 3.074, 23.724], [3.842, 1.824, 25.308], [6.957, 6.684, 20.498], [2.09, 0.684, 25.725], [3.676, 4.166, 19.951], [5.589, 3.121, 25.692], [2.067, 9.526, 22.067], [2.1, 8.377, 25.671], [3.859, 8.326, 23.72], [0.337, 1.825, 25.307], [9.032, 6.057, 18.368], [3.85, 7.079, 25.308], [3.56, 1.475, 19.903], [9.096, 8.374, 25.685], [5.894, 9.047, 17.74], [2.096, 5.937, 25.731], [2.084, 3.123, 25.674], [5.596, 9.738, 24.204], [0.335, 8.132, 21.617], [9.092, 0.679, 25.733], [3.845, 0.353, 23.913], [5.6, 8.375, 25.683], [7.354, 2.881, 21.598], [7.601, 9.833, 17.025], [5.595, 4.488, 24.216], [3.464, 9.278, 19.914], [3.827, 2.821, 21.526], [2.093, 4.226, 22.044], [5.608, 5.198, 19.99], [5.587, 0.678, 25.731], [0.351, 9.474, 20.021], [9.126, 7.012, 21.814], [7.34, 1.825, 25.315], [5.627, 1.745, 21.575], [9.091, 9.738, 24.206], [0.86, 0.998, 15.758], [9.098, 5.931, 25.737], [3.85, 3.074, 23.727], [0.348, 4.28, 20.051], [3.847, 5.601, 23.923], [2.03, 0.298, 20.415], [0.446, 1.552, 19.794], [5.563, 4.267, 21.956], [7.536, 4.27, 20.122], [9.083, 3.122, 25.691], [7.338, 3.072, 23.73], [2.094, 9.743, 24.2], [9.161, 9.542, 22.038], [0.342, 5.599, 23.922], [3.713, 8.183, 21.622], [3.036, 10.431, 14.641], [0.345, 2.932, 21.59], [9.147, 4.24, 22.091], [2.024, 1.694, 21.88], [5.358, 5.922, 18.052], [2.115, 5.584, 20.33], [4.159, 6.634, 20.48], [0.34, 8.324, 23.722], [7.348, 7.079, 25.314], [9.12, 5.582, 20.345], [7.349, 8.323, 23.725], [9.172, 0.357, 18.061], [6.438, 1.157, 17.562], [5.485, 0.161, 19.7], [0.927, 1.278, 13.207], [3.647, 9.559, 12.314], [5.37, 6.003, 13.938], [7.633, 9.483, 19.979], [3.496, 6.452, 15.656], [5.38, 3.875, 15.586], [2.202, 9.59, 17.148], [2.322, 6.16, 18.373], [3.3, 1.568, 16.668], [5.337, 1.415, 15.234], [0.247, 7.689, 17.781], [10.447, 2.17, 17.535], [9.215, 7.805, 14.187], [6.696, 8.096, 11.011], [6.821, 5.88, 11.953], [7.154, 10.461, 15.267], [7.364, 5.388, 16.955], [9.882, 0.713, 11.804], [7.584, 1.746, 19.732], [0.376, 6.824, 20.041], [2.298, 5.981, 13.414], [3.929, 7.825, 17.721], [5.416, 8.146, 12.922], [3.716, 4.115, 17.166], [9.124, 1.713, 21.691], [0.767, 6.932, 15.491], [8.295, 3.107, 17.439]]}, "structure_after_r2SCAN": {"cell_angstrom": [10.5, 10.5, 31.0], "elements": "O O O O O O Si Si Si O O O Si O Si Si Si Si O O O O O Si O O O Si O O Si O O O Si O O O Si O O Si O O O O O Si Si O Si O O O O O Si O O Si O Si O Si Si Si O O Si O O O O Hf Hf O Hf Hf O O Hf O O O Hf O O O O O O O Hf O Hf O O O O O Hf Hf O O O Hf Hf Hf O Hf O Hf O O O Hf O Hf O O O O O Hf O O O O O Hf O O Hf O Hf O O O Hf O O Hf Hf O O O Pm Pm Pm Pm O O O O O O Pm Pm Pm Pm Pm O O Pm O O O O Pm O Pm O O O", "tags": "110011000000110100011000011101011011011011000001000010111000010101010111122221121222212121222121212221222112111121121212212111122212111111112212111111111111111111111111111111", "positions_angstrom": [[6.394, 4.434, 17.955], [4.048, 7.963, 10.527], [2.245, 6.961, 6.047], [9.739, 0.756, 5.261], [2.218, 1.034, 11.292], [5.668, 10.291, 10.672], [4.377, 3.445, 6.829], [8.325, 4.834, 6.609], [2.793, 5.748, 6.976], [3.972, 4.904, 6.196], [1.731, 2.239, 8.899], [9.006, 8.667, 5.588], [4.47, 2.758, 12.017], [3.57, 0.413, 9.169], [6.05, 4.673, 8.837], [7.588, 3.37, 17.663], [5.438, 9.182, 6.665], [8.047, 7.608, 6.386], [8.058, 1.578, 7.032], [4.717, 1.44, 12.871], [0.451, 9.542, 12.568], [2.16, 9.079, 7.798], [0.265, 2.458, 6.837], [9.608, 6.411, 8.62], [4.755, 3.789, 8.389], [6.96, 3.992, 9.956], [2.018, 4.9, 15.799], [2.676, 0.813, 15.494], [3.973, 8.956, 5.99], [7.592, 7.109, 14.628], [6.451, 1.424, 6.909], [9.941, 6.216, 12.822], [9.435, 9.252, 15.937], [10.213, 9.863, 7.468], [9.872, 5.212, 11.623], [0.85, 4.419, 11.599], [1.187, 9.284, 5.39], [5.508, 6.086, 9.47], [2.354, 4.924, 12.042], [9.506, 5.06, 7.722], [9.521, 5.951, 10.172], [2.221, 6.272, 14.896], [5.422, 9.258, 8.308], [1.712, 4.614, 7.448], [3.032, 2.526, 6.715], [6.487, 8.022, 6.259], [5.645, 2.652, 6.197], [3.925, 6.573, 9.787], [9.346, 2.083, 6.171], [3.34, 6.514, 8.288], [2.411, 8.58, 6.262], [6.914, 4.845, 7.456], [3.225, 3.659, 12.63], [8.411, 7.38, 7.994], [0.402, 9.45, 9.915], [8.67, 4.098, 11.888], [2.816, 1.62, 9.936], [0.404, 7.352, 8.391], [8.251, 6.157, 5.672], [1.647, 2.975, 7.47], [6.047, 0.08, 6.106], [9.99, 9.835, 11.237], [5.942, 1.275, 8.442], [7.116, 4.42, 11.51], [10.173, 9.781, 5.847], [5.152, 0.101, 9.206], [8.738, 3.546, 5.688], [5.917, 3.572, 12.299], [0.667, 8.96, 8.412], [3.145, 5.496, 10.748], [8.716, 8.831, 11.44], [4.057, 2.58, 10.467], [2.607, 8.037, 21.171], [2.659, 5.517, 23.487], [9.656, 5.511, 23.493], [0.907, 1.376, 23.195], [0.912, 8.1, 24.588], [8.025, 9.292, 20.862], [6.133, 10.168, 21.195], [7.91, 6.626, 23.208], [9.749, 1.288, 19.44], [7.91, 1.377, 23.202], [6.161, 6.957, 25.019], [0.891, 4.097, 23.004], [4.408, 2.848, 24.588], [7.496, 7.698, 19.83], [2.657, 1.708, 25.005], [4.217, 5.176, 19.29], [6.156, 4.145, 24.972], [2.648, 10.573, 21.33], [2.667, 9.4, 24.951], [4.426, 9.35, 22.999], [0.903, 2.849, 24.587], [9.556, 6.99, 17.746], [4.417, 8.103, 24.587], [4.158, 2.481, 19.142], [9.662, 9.398, 24.965], [6.38, 9.991, 17.17], [2.663, 6.961, 25.011], [2.65, 4.147, 24.954], [6.162, 10.762, 23.483], [0.879, 9.189, 20.906], [9.658, 1.702, 25.013], [4.411, 1.377, 23.193], [6.167, 9.399, 24.963], [7.922, 3.858, 20.893], [8.169, 10.705, 16.455], [6.162, 5.512, 23.496], [4.058, 10.28, 19.175], [4.397, 3.787, 20.817], [2.655, 5.23, 21.358], [6.158, 6.211, 19.388], [6.153, 1.702, 25.01], [0.92, 10.509, 19.307], [9.669, 8.058, 21.142], [7.906, 2.849, 24.595], [6.176, 2.744, 20.883], [9.658, 10.762, 23.486], [1.306, 1.776, 15.385], [9.665, 6.955, 25.017], [4.416, 4.098, 23.006], [0.902, 5.309, 19.383], [4.414, 6.624, 23.203], [2.603, 1.319, 19.637], [1.041, 2.602, 19.016], [6.106, 5.271, 21.275], [8.09, 5.278, 19.463], [9.649, 4.146, 24.97], [7.904, 4.095, 23.01], [2.66, 10.766, 23.479], [9.712, 10.578, 21.323], [0.908, 6.623, 23.202], [4.267, 9.225, 20.915], [2.674, 10.572, 14.047], [0.913, 3.935, 20.874], [9.716, 5.248, 21.397], [2.596, 2.694, 21.128], [5.803, 6.833, 17.415], [2.624, 6.606, 19.69], [4.722, 7.677, 19.78], [0.906, 9.348, 23.002], [7.914, 8.102, 24.594], [9.665, 6.598, 19.701], [7.916, 9.347, 23.004], [9.649, 1.36, 17.391], [6.883, 2.081, 16.986], [6.045, 1.099, 19.009], [0.78, 1.29, 12.966], [3.826, 9.782, 12.201], [5.664, 6.429, 13.805], [8.195, 10.477, 19.24], [3.755, 6.802, 15.249], [5.802, 4.529, 15.234], [2.546, 10.121, 16.638], [2.834, 7.142, 17.781], [3.962, 1.769, 15.825], [5.922, 2.247, 14.739], [0.781, 8.535, 17.133], [10.999, 3.285, 16.835], [9.574, 8.122, 13.82], [6.587, 8.147, 10.854], [6.792, 5.96, 11.841], [7.78, 11.432, 14.736], [7.842, 6.194, 16.567], [9.727, 0.901, 11.406], [8.084, 2.706, 19.087], [0.9, 7.846, 19.389], [2.334, 5.985, 13.256], [4.465, 8.744, 17.268], [5.516, 8.439, 12.797], [4.274, 5.004, 16.841], [9.712, 2.739, 20.941], [1.04, 7.349, 15.146], [8.788, 4.03, 16.781]]}, "notes_on_the_results": {"known_limit": "Where our DFT code holds a lanthanide's 4f shell in the core, it uses pslibrary's PAW files with an added f projector. That projector was set by agreement with VASP, so a repeat in VASP isn't wholly independent. "}, "run_times": ["melt and quench of 2 cells with the learned potential PET-MAD, 64 runs (174 atoms): 4,081 to 6,000 s each on 4 vCPUs (AMD EPYC).", "r²SCAN relaxation in our DFT code, 128 runs (174 atoms): 169 to 997 s each on 16 vCPUs (AMD EPYC, Intel Xeon).", "HSE06 single point in our DFT code, 4 runs (174 atoms): 548 to 1,548 s each on 16 vCPUs (AMD EPYC, Intel Xeon)."]}